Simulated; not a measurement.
{"formula": "La3IrS2", "space_group": "Immm", "property": "relaxed structure and formation energy", "method": {"name": "r²SCAN+rVV10", "program": "dft"}, "notes": ["A learned potential took the relaxation's first steps, and DFT finished it. No distortion of lower symmetry was looked for, except any that an order of spins or orbitals brings, so the crystal may be unstable against one.", "The values with spin–orbit coupling rest on a further run, with no atom moved. All the others leave it out.", "The hull is built from a list of measured and predicted phases of these elements, in the same method. Most of those were relaxed by a learned potential and then loosely by DFT, which in a few left the potential's cell as it was.", "In our tests the cohesive energies of 22 transition metals missed by 0.4 eV per atom on average, and a compound carries its elements' errors in proportion.", "The states at the Fermi level are averaged over about 0.1 eV.", "A label such as La1 counts that element's sites, in the structure's order.", "The formation energy is relative to double hcp La, fcc Ir and orthorhombic S₈."], "structure": {"cell": {"a": 4.087, "b": 6, "c": 12.791}, "sites": [["La", "2a", 0, 0, 0], ["La", "4i", 0, 0, 0.3446], ["Ir", "2d", 0.5, 0, 0.5], ["S", "4j", 0.5, 0, 0.1695]], "relaxed_in": "r²SCAN+rVV10", "before_relaxation": {"source": "a guess, made by putting other elements into another crystal's structure, and relaxing or resizing it with learned potentials", "space_group": "Immm", "cell": {"a": 4.144, "b": 5.946, "c": 12.717}, "sites": [["La", "2a", 0, 0, 0], ["La", "4i", 0, 0, 0.3443], ["Ir", "2d", 0.5, 0, 0.5], ["S", "4j", 0.5, 0, 0.1704]]}}, "values": {"formation_energy_eV_per_atom": -1.862, "energy_above_hull_meV_per_atom": 31, "cohesive_energy_eV_per_atom": 6.27, "band_gap_eV": 0.0, "states_at_fermi_level_per_eV_per_atom": 0.69, "unenhanced_sommerfeld_coefficient_mJ_per_K2_per_mol_of_atoms": 1.63, "density_g_per_cm3": 7.13, "volume_Å3_per_atom": 26.14, "magnetic_order": "none", "formation_energy_with_spin_orbit_eV_per_atom": -1.854, "band_gap_with_spin_orbit_eV": 0.0, "states_at_fermi_level_with_spin_orbit_per_eV_per_atom": 0.62, "dimensions_of_bonding": 3, "is_polar": false, "nearest_neighbours_Å": {"La–Ir": 2.85, "La–S": 2.98}, "neighbours": {"La1": "4 S at 2.98 Å and 2 Ir at 3.00 Å", "La2": "2 Ir at 2.85 Å and 4 S (2 at 3.01 and 2 at 3.03 Å)", "Ir": "6 La (4 at 2.85 and 2 at 3.00 Å) [octahedron]", "S": "6 La (2 at 2.98, 2 at 3.01 and 2 at 3.03 Å) [SLa₆ octahedron, angles 85 to 94°]"}, "shortest_distances_of_other_pairs_Å": {"La–La": 3.98}, "lowest_mixture_of_other_formulas": [{"formula": "LaS", "space_group": "Fm-3m", "share_of_atoms": 0.667, "formation_energy_eV_per_atom": -2.466, "structure_is_from": "the Materials Project"}, {"formula": "LaIr", "space_group": "P6_3/mmc", "share_of_atoms": 0.333, "formation_energy_eV_per_atom": -0.748, "structure_is_from": "Alexandria"}], "energy_above_that_mixture_meV_per_atom": 31}, "notes_on_the_results": {"notes": ["Through its 4 S, La1 shares edges with 4 La, and corners with 12 La (La–S–La 88 to 179°). Through its 4 S, La2 shares edges with 5 La, and corners with 10 La (La–S–La 85 to 179°). That count leaves out Ir.", "Another structure of this formula, one from Alexandria in space group I4/mmm, lies 1 meV per atom below the crystal, which counts as a tie, and has nearly the same volume.", "The relaxed crystal is itself among the listed phases, one built by analogy with a form of Ce₃GeS₂.", "No lower state came from starting with parallel or opposed spins."], "on_the_method": {"known_error": "On compounds with a large volume per atom in our tests, it missed measured formation enthalpies by 0.06 eV per atom and volumes by 1.7% on average. Its competing phases and elements may have used any of our builds. Put on one zero, their energies agreed within 0.13 meV per atom in nine of ten, but about one magnetic run in fifty ended in another state."}}, "run_times": {"relaxation_and_ground_state": ["The learned potential PET-MAD, first guess at the structure, which DFT may not use (6 atoms): 16 s on 4 vCPUs (AMD EPYC).", "r²SCAN+rVV10 single point, 10 runs (6 atoms): from 9 s to 42 s (both of those: 192 k-points, spin-polarised, light settings) on 4 vCPUs, summing to 3.3 min.", "r²SCAN+rVV10 single point, 4 runs (12 atoms, spin-polarised, light settings): from 9 s (96 k-points) to 23 s (120 k-points) on 16 vCPUs, summing to 74 s.", "r²SCAN+rVV10 relaxation, 2 runs (6 atoms, 5 steps): 14 s (243 k-points) and 14 s (560 k-points) on 16 vCPUs (Intel Xeon).", "r²SCAN+rVV10 single point with band energies (6 atoms, 320 k-points, bands at 233 k-points): 20 s on 16 vCPUs (Intel Xeon).", "r²SCAN+rVV10 single point with density of states (6 atoms, 135 k-points, 1,080-point k-mesh for the density of states): 8 s on 16 vCPUs (Intel Xeon).", "r²SCAN+rVV10+SOC single point with density of states (6 atoms, 135 k-points, 1,080-point k-mesh for the density of states): 14 s on 16 vCPUs (AMD EPYC).", "Together these used 53 vCPU-minutes."]}}